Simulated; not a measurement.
{"formula": "SrTi(BO3)2", "space_group": "R-3", "property": "lattice thermal conductivity", "of": {"temperature_K": 600}, "method": {"name": "the phonons' Boltzmann equation with three-phonon, four-phonon and isotope scattering, and wave-like tunnelling between branches, on forces from r²SCAN", "program": "The DFT code, phono3py 4.13 and FourPhonon 1.3, with our own scripts for the force constants", "known_error": "In our test of r²SCAN near 300 K on 7 crystals with such strongly damped phonons, it was typically a factor of 1.4 from the measured value, and mostly too low."}, "notes": ["The crystal is taken as perfectly ordered, and any mixing of its elements on one kind of site, as in a solid solution, would usually lower the conductivity, and greatly if their masses differ widely.", "The conductivity is a mean over directions, for the perfect lattice as it is at 0 K, whether or not that survives to this temperature.", "The force constants were fitted to the forces in 142 randomly displaced supercells, with Born charges found by perturbation theory with r²SCAN.", "The strongest bonds set the cubic forces' share, which says little of a loosely held atom.", "The carriers' medians are weighted by the heat that each mode carries, and that of the free path needn't be the product of the other two. These medians follow whichever modes still carry the heat, so more scattering can raise them.", "The carriers' speed along a direction is only its part that way, and the figures that name no direction are of the mean.", "Branches are counted from the lowest at each wavevector.", "The phonons' mesh has 1,089 wavevectors, and a listed mode's share of the heat is that of all its equivalent wavevectors together. The modes nearest Γ also stand for the longer waves that the mesh misses, so their shares, and those of the lowest frequencies, depend on the mesh.", "Tunnelling between branches is in the conductivity, and is left out of the shares of the heat and of the medians.", "Wavevectors q are in the reciprocal axes of the conventional cell.", "The remaining notes are on the crystal's structure and ground state.", "In a wide-gap oxide of Ti, V, Nb, Ta, Mo or W, the gap in r²SCAN is typically 0 to 15% below the measured edge of absorption, by our tests."], "caution": "Some of these results are doubtful; see the notes after them.", "values": {"conductivity_W_per_m_K": 3.0, "conductivity_by_axis_W_per_m_K": {"a": 3.6, "b": 3.6, "c": 1.8}, "isotopically_pure_conductivity_W_per_m_K": 3.0, "conductivity_in_100_nm_grains_W_per_m_K": 2.6, "conductivity_by_axis_within_one_100_nm_grain_W_per_m_K": {"a": 3.1, "b": 3.1, "c": 1.5}, "frequency_below_which_heat_is_carried_in_100_nm_grains_cm-1": {"50%": 84, "90%": 374}, "percent_of_heat_by_the_lowest_three_branches_in_100_nm_grains": 60, "lattice_thermal_diffusivity_mm2_per_s": 0.95, "isochoric_heat_capacity_MJ_per_m3_K": 3.13, "heat_carriers": {"median_free_path_nm": 7.2, "median_speed_km_per_s": 3.2, "median_lifetime_ps": 2.2, "percent_of_heat_capacity_that_carries_half_the_heat": 1.0}, "heat_carriers_along_the_best_direction": {"median_speed_km_per_s": 2.6, "median_lifetime_ps": 1.8, "percent_of_heat_capacity_that_carries_half_the_heat": 0.76}, "heat_carriers_along_the_worst_direction": {"median_speed_km_per_s": 2.2, "median_lifetime_ps": 3.5, "percent_of_heat_capacity_that_carries_half_the_heat": 0.38}, "frequency_below_which_heat_is_carried_cm-1": {"50%": 72, "90%": 342}, "percent_of_heat_by_frequency_cm-1": {"0 to 50": 26, "50 to 100": 38, "100 to 150": 11, "150 to 200": 8, "200 to 250": 4, "250 to 300": 3, "300 to 350": 1, "350 to 400": 2, "400 to 450": 2, "450 to 500": 1, "over 500": 4}, "percent_of_heat_by_branch": {"1": 23, "2": 24, "3": 20, "4": 5, "5": 6, "6": 4, "7 to 30": 19}, "modes_that_carry_the_most_heat": [{"branch": 3, "at": "q = (1/11, 0, 0)", "equivalent_wavevectors": 6, "frequency_cm-1": 61, "speed_km_per_s": 8.2, "lifetime_ps": 6.5, "percent_of_heat": 6.7}, {"branch": 2, "at": "q = (1/11, 0, 0)", "equivalent_wavevectors": 6, "frequency_cm-1": 37, "speed_km_per_s": 5.1, "lifetime_ps": 14, "percent_of_heat": 5.5}, {"branch": 2, "at": "q = (0, 1/11, 1/3)", "equivalent_wavevectors": 6, "frequency_cm-1": 45, "speed_km_per_s": 5.4, "lifetime_ps": 7.5, "percent_of_heat": 2.9}, {"branch": 3, "at": "q = (0, 1/11, 1/3)", "equivalent_wavevectors": 6, "frequency_cm-1": 66, "speed_km_per_s": 7.2, "lifetime_ps": 3.9, "percent_of_heat": 2.8}, {"branch": 2, "at": "q = (1/11, 0, 1/3)", "equivalent_wavevectors": 6, "frequency_cm-1": 35, "speed_km_per_s": 4.0, "lifetime_ps": 13, "percent_of_heat": 2.7}, {"branch": 3, "at": "q = (0, 0, 1/3)", "equivalent_wavevectors": 2, "frequency_cm-1": 37, "speed_km_per_s": 5.3, "lifetime_ps": 17, "percent_of_heat": 2.7}, {"branch": 1, "at": "q = (1/11, 0, 1/3)", "equivalent_wavevectors": 6, "frequency_cm-1": 33, "speed_km_per_s": 3.2, "lifetime_ps": 17, "percent_of_heat": 2.5}, {"branch": 1, "at": "q = (0, 1/11, 1/3)", "equivalent_wavevectors": 6, "frequency_cm-1": 36, "speed_km_per_s": 3.6, "lifetime_ps": 13, "percent_of_heat": 2.3}], "heat_capacity_weighted_anharmonic_linewidth_percent_of_frequency": 4.8, "cubic_forces_at_classical_thermal_displacements_percent_of_harmonic": 19, "four_phonon_percent_of_heat_carrying_phonons_scattering": 15, "tunnelling_percent_of_conductivity": 20}, "structure": {"cell": {"a": 4.916, "c": 16.144}, "sites": [["Sr", "3a", 0, 0, 0], ["Ti", "3b", 0, 0, 0.5], ["B", "6c", 0, 0, 0.2352], ["O", "18f", 0.026, 0.4291, 0.9045]], "relaxed_in": "r²SCAN", "starting_structure": "a calculated one, made by putting other elements into a structure from the Materials Project or the Crystallography Open Database and relaxing it with the learned potential PET-OMat"}, "ground_state": {"method": "r²SCAN", "program": "dft", "energy_above_hull_meV_per_atom": 8, "magnetic_order": "none"}, "notes_on_the_results": {"notes": ["The conductivity would be 15% higher without four-phonon scattering, and 1% lower in the relaxation-time approximation.", "Our own correction for the longest sound waves, which phono3py's mesh samples poorly, gives 10% of the conductivity.", "The grains' walls are taken to scatter every phonon. The conductivity in grains includes 0.61 W/(m K) of tunnelling, which was calculated again with the walls' scattering added to the modes' widths. The values by axis within one grain include tunnelling.", "Tunnelling isn't calculated again for the mean values without four-phonon scattering and with one isotope of each element, but is held at 0.61 W/(m K).", "By the fitted force constants, the lowest optical mode at Γ is 126 cm⁻¹, moving the atoms mostly perpendicular to c, with 60% of its kinetic energy on Sr and 26% on O; and the lowest mode of the waves that double the cell, at q = (0, 1/2, 1), is 55 cm⁻¹, moving the atoms mostly perpendicular to c, with 63% of its kinetic energy on Sr and 24% on O. A mode can be low because its atoms are heavy, so these shares needn't show which atom is held most loosely.", "At 600 K its phonons are strongly damped. Heat then also shifts their frequencies, which is left out, and can change the value by a third or more.", "A separate calculation of its harmonic spectrum, by frozen waves, found no imaginary mode at its own wavevectors."]}, "run_times": {"this_property": ["Drawing of randomly displaced supercells: 2 s on 4 vCPUs (AMD EPYC).", "r²SCAN single point, 142 runs: from 7 s (30 atoms, 6 k-points) to 21 s (50 atoms, 2×2×2 k-mesh) on 4 vCPUs (AMD EPYC), summing to 34 min.", "r²SCAN single point, 4 runs (50 atoms, 12 k-points): 7 to 13 s each on 16 vCPUs (AMD EPYC), summing to 41 s.", "r²SCAN DFPT permittivity and Born charges with their ground state (10 atoms, 98 k-points, further k-points of its own for the field's response): 7 s on 16 vCPUs (AMD EPYC).", "phono3py and FourPhonon, phonon Boltzmann transport with three-phonon scattering and randomly sampled four-phonon processes, after a fit of force constants to given forces (10 atoms, 1,089 three-phonon q-points): 3.6 min on 16 vCPUs (Intel Xeon).", "Together these used 3.4 vCPU-hours."]}}